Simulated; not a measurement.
{"formula": "MnZrNbO6", "space_group": "P4_2nm", "property": "relaxed structure and formation energy", "method": {"name": "r²SCAN+U (U = 1.7 eV on Mn)", "program": "dft", "known_error": "On oxides and halides with a U in our tests, it missed measured formation enthalpies by 0.03 eV per atom and volumes by 1% on average. Its competing phases and elements may have used one too. Put on one zero, their energies agreed within 0.13 meV per atom in nine of ten, but about one magnetic run in fifty ended in another state."}, "notes": ["A learned potential took the relaxation's first steps, and DFT finished it. No distortion of lower symmetry was looked for, except any that an order of spins or orbitals brings, so the crystal may be unstable against one.", "The hull is built from a list of measured and predicted phases of these elements, in the same method. Most of those were relaxed by a learned potential and then loosely by DFT, which in a few left the potential's cell as it was.", "The energies of the metals with a U, and of O₂, F₂ and Cl₂, each have a shift that is fitted to measured formation enthalpies.", "A label such as O1 counts that element's sites, in the structure's order.", "Our list of phases has no other structure of this formula, so none was compared.", "Its gap is called direct or indirect in the zone of the magnetic cell, which is twice as large as the crystal's primitive cell and folds its bands.", "In our tests on oxides, the gap in r²SCAN with a U missed measured ones by 0.5 eV on average, and was about as often too wide as too narrow.", "r²SCAN+U can choose the wrong magnetic order, or give one to a crystal that really has none."], "caution": "Some of these results are doubtful; see the notes after them.", "structure": {"cell": {"a": 4.797, "c": 9.214}, "sites": [["Mn", "2a", 0, 0, 0], ["Zr", "2a", 0, 0, 0.3322], ["Nb", "2a", 0, 0, 0.6651], ["O", "4c", 0.1869, 0.1869, 0.8386], ["O", "4c", 0.1896, 0.1896, 0.5119], ["O", "4c", 0.1986, 0.1986, 0.1613]], "relaxed_in": "r²SCAN+U (U = 1.7 eV on Mn)", "before_relaxation": {"source": "a calculated one from the Alexandria database", "space_group": "P4_2nm", "cell": {"a": 4.869, "c": 9.331}, "sites": [["Mn", "2a", 0, 0, 0], ["Zr", "2a", 0, 0, 0.3319], ["Nb", "2a", 0, 0, 0.6647], ["O", "4c", 0.1875, 0.1875, 0.8382], ["O", "4c", 0.1901, 0.1901, 0.5116], ["O", "4c", 0.1984, 0.1984, 0.1621]]}}, "values": {"formation_energy_eV_per_atom": -2.961, "energy_above_hull_meV_per_atom": 55, "band_gap_eV": 1.4, "gap_is_direct": false, "least_direct_gap_eV": 1.41, "density_g_per_cm3": 5.25, "volume_Å3_per_atom": 11.78, "magnetic_order": "antiferromagnetic", "kind_of_order_is_decided_in_this_method": true, "net_moment_μB_per_formula_unit": 0.0, "dimensions_of_bonding": 3, "is_polar": true, "nearest_neighbours_Å": {"Nb–O": 1.91, "Mn–O": 1.95, "Zr–O": 2.07}, "neighbours": {"Mn": "6 O (2 at 1.95, 2 at 2.01 and 2 at 2.11 Å) [MnO₆ octahedron, angles 81 to 97°]", "Zr": "6 O (2 at 2.07, 2 at 2.10 and 2 at 2.13 Å) [ZrO₆ octahedron, angles 76 to 102°]", "Nb": "6 O (2 at 1.91, 2 at 2.04 and 2 at 2.05 Å) [NbO₆ octahedron, angles 77 to 99°]", "O1": "1 Mn at 1.95 Å, 1 Nb at 2.04 Å and 1 Zr at 2.13 Å", "O2": "1 Nb at 1.91 Å, 1 Zr at 2.10 Å and 1 Mn at 2.11 Å", "O3": "1 Mn at 2.01 Å, 1 Nb at 2.05 Å and 1 Zr at 2.07 Å"}, "shortest_distances_of_other_pairs_Å": {"Mn–Zr": 3.06, "Zr–Nb": 3.07, "Mn–Nb": 3.09}, "lowest_mixture_of_other_formulas": [{"formula": "MnNb2O6", "space_group": "Pbcn", "share_of_atoms": 0.5, "formation_energy_eV_per_atom": -2.861, "structure_is_from": "the Materials Project"}, {"formula": "ZrO2", "space_group": "P2_1/c", "share_of_atoms": 0.333, "formation_energy_eV_per_atom": -3.841, "structure_is_from": "the Materials Project"}, {"formula": "MnO2", "space_group": "P4_2/mnm", "share_of_atoms": 0.167, "formation_energy_eV_per_atom": -1.836, "structure_is_from": "the Materials Project"}], "energy_above_that_mixture_meV_per_atom": 55}, "notes_on_the_results": {"notes": ["Through its 6 O, Mn shares edges with 1 Zr and 1 Nb, and corners with 4 Zr and 4 Nb. Through its 6 O, Zr shares edges with 1 Mn and 1 Nb, and corners with 4 Mn and 4 Nb. Through its 6 O, Nb shares edges with 1 Mn and 1 Zr, and corners with 4 Mn and 4 Zr.", "The formation energy is relative to Mn's fitted energy, ω-Zr (not its usual form), bcc Nb and O₂'s fitted energy.", "Occupations of the d shells' natural orbitals, out of 1 for each spin, with U = 1.7 eV on Mn: Mn, majority 0.99 × 3, 0.97, 0.45 and minority 0.24, 0.15, 0.07 × 2, 0.06.", "The electrons with a U may settle in several states, and this is the lowest that a search found in this cell."]}, "run_times": {"relaxation_and_ground_state": ["The learned potential PET-OMat, first guess at the structure, which DFT may not use (18 atoms): 10 s on 4 vCPUs (AMD EPYC).", "r²SCAN+U single point, 10 runs (spin-polarised): from 19 s (18 atoms, 75 k-points) to 55 s (18 atoms, 192 k-points) on 4 vCPUs, summing to 5.6 min.", "r²SCAN+U single point, 5 runs (36 atoms, spin-polarised): from 18 s (32 k-points, light settings) to 66 s (96 k-points) on 16 vCPUs (AMD EPYC), summing to 2.6 min.", "r²SCAN+U search for the lowest filling of the orbitals, 2 runs (spin-polarised, light settings): 23 s (18 atoms, 18 k-points) and 37 s (36 atoms, 12 k-points) on 4 vCPUs.", "r²SCAN+U relaxation (18 atoms, 75 k-points, spin-polarised, 6 steps): 16 s on 16 vCPUs (AMD EPYC).", "r²SCAN+U single point with band energies, 3 runs (36 atoms, 96 k-points, spin-polarised): from 63 s (bands at 10 k-points) to 1.9 min (bands at 75 k-points) on 16 vCPUs (AMD EPYC), summing to 4.2 min.", "Together these used 2.3 vCPU-hours."]}}